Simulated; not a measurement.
{"material": "amorphous SiO₂/largely crystalline HfO₂ with an oxide layer of Ba", "family": "dipole layers between amorphous silica and largely crystalline hafnia", "design": {"dopant": "Ba", "codopant": null, "share": 50}, "added_cations_1e14_per_cm2": {"Ba": 7.26}, "method": "Learned potentials made this structure. NEP89 quenched the two films, and PET-MAD relaxed them, and then, with every mass set to 25 u, melted the middle of the stack at 5000 K, held it at 3200 K for 4.5 ps, cooled it to 1400 K in 9 ps and then to 100 K, and relaxed it. r²SCAN at 500 eV (PAW, Γ point, dipole correction) then relaxed it for up to 12 steps, towards 0.12 eV/Å. Atoms tagged 0 stayed where the potentials put them, and those tagged 2 moved as one body. The undoped stacks' and crystalline oxides' values were calculated beforehand in the DFT code, with the same PAW files. A threshold shift is the vacuum step of a blank, which is the same stack with a layer of HfO₂, less this stack's.", "check_against_measurements": "This method missed its check: for six elements, differences between mean shifts were 0.32 V off, where 0.25 was allowed and predicting no change gives 0.44. That supports a large change's direction, and not its size. The other quantities are unchecked. No measured shift was compared for Ba.", "limits": "There is no silicon channel, gate metal or fixed charge, and the layer was put at the interface by hand. The potentials have no explicit long-range electrostatics. PET-MAD's energies favour large dipoles more than r²SCAN's do, so it probably exaggerates differences between layers. The slab's free faces can set its gap. The melt's height is fixed by an assumed volume for each oxide, which the added thickness mostly repeats.", "note": "This is one small glass. Its step scatters from glass to glass by 0.6 to 1.2 V, depending on the layer, so only the mean of many is a prediction. A state's shares are as the DFT code divides it among the atoms, and another division would give other shares.", "zero_of_the_shifts": "The blank only adds HfO₂ to HfO₂, which should shift nothing, yet its vacuum step lies 0.26 ± 0.05 V from that of the stack with no layer, for an unknown cause. So the zero of these shifts is unsure by about that much, and those from the blank were mostly more negative than the measured ones.", "threshold_shift_of_all_cells_V": {"mean": -1.329, "standard_error": 0.079, "cells": 126, "mean_from_the_stack_with_no_layer": -1.066}, "r2SCAN": {"vacuum_step_hafnia_less_silica_eV": -0.627, "slab_gap_eV": 4.217, "highest_filled_state_shares": {"O": 0.94, "Si": 0.03, "Hf": 0.0, "Ba": 0.03}, "lowest_empty_state_shares": {"O": 0.41, "Si": 0.0, "Hf": 0.59, "Ba": 0.0}, "threshold_shift_V": -1.195, "largest_force_left_eV_per_angstrom": 0.201, "dopants": {"Ba": {"effective_coordination_number": 5.05, "oxygen_bond_angstrom": 2.675, "share_of_its_oxygens_on_Si": 0.77, "share_of_its_oxygens_on_Hf": 0.35}}, "Si_O_Si_bridges": 39, "oxygens_on_one_Si": 19, "O_O_bonds": 0}, "structure_from_the_learned_potentials": {"cell_angstrom": [10.5, 10.5, 30.0], "elements": "O O Si O O O O O O Si Si Si Si O O Si O Si O O O Si Si O O Si O O Si O O O O Si O Si Si O O Si O O O O O O O O Si O O O Si O O O O Si Si Si Si O Si Si O O O O O Si O O Hf O O Hf O Hf Hf O O O Hf Hf O O Hf O Hf O Hf O O O Hf O Hf O O O O O Hf O O O O O O O O O O O O O O O O Hf O O Hf Hf O O O Hf O O Hf Hf O O O Hf O O Hf Hf O Hf Hf Hf O Ba Ba Ba Ba Ba Ba O O O O O Ba O O Ba", "tags": "1100100101001000111011101110101010011110011010010110010101100001001110102121212121212111222222121111122122221112111121111112112222112222122121221111111111111111", "positions_angstrom": [[0.02, 2.349, 12.876], [2.564, 7.453, 11.804], [0.344, 5.976, 6.352], [9.718, 9.804, 5.54], [3.026, 2.01, 8.95], [4.152, 6.838, 8.038], [7.251, 0.693, 5.424], [6.753, 4.38, 11.24], [0.529, 8.757, 7.659], [2.795, 1.962, 15.851], [0.458, 9.596, 9.031], [3.5, 6.407, 6.611], [5.347, 3.165, 14.707], [6.832, 5.11, 6.902], [0.654, 3.058, 8.083], [5.507, 4.121, 6.77], [7.154, 10.234, 9.909], [0.463, 3.527, 14.079], [9.388, 3.931, 10.931], [6.113, 8.684, 8.044], [1.02, 2.485, 10.551], [4.194, 3.132, 9.479], [8.166, 5.067, 10.86], [4.323, 5.068, 6.155], [7.327, 1.934, 12.219], [8.59, 10.237, 10.757], [3.379, 4.281, 10.185], [5.189, 3.599, 8.278], [10.044, 2.497, 11.316], [5.562, 2.706, 5.898], [5.162, 4.618, 15.326], [8.28, 10.356, 7.628], [3.325, 10.053, 11.894], [6.818, 10.139, 8.311], [4.544, 0.043, 5.508], [9.094, 9.536, 17.342], [1.403, 1.994, 9.029], [1.058, 4.77, 13.26], [9.615, 9.296, 9.874], [5.759, 1.071, 6.061], [3.595, 9.379, 7.659], [4.321, 8.477, 10.054], [5.138, 2.376, 10.608], [9.48, 6.137, 7.281], [7.696, 9.332, 16.492], [8.721, 3.647, 7.632], [3.735, 7.748, 5.649], [3.244, 2.541, 17.291], [0.486, 8.895, 6.024], [9.328, 1.191, 10.751], [9.657, 3.68, 14.953], [1.92, 6.02, 6.829], [4.563, 8.34, 8.463], [5.992, 8.191, 14.689], [1.916, 9.595, 5.58], [7.992, 5.555, 9.302], [0.292, 7.362, 5.455], [2.931, 8.799, 11.022], [6.21, 2.931, 11.766], [8.717, 0.44, 6.156], [3.476, 9.358, 6.03], [0.119, 4.393, 5.873], [10.071, 3.192, 6.867], [7.112, 7.888, 15.815], [9.642, 1.796, 6.155], [0.574, 0.648, 8.655], [1.71, 9.09, 9.93], [8.377, 9.601, 12.203], [5.242, 3.272, 13.053], [8.234, 5.179, 7.769], [1.658, 2.733, 14.94], [5.866, 0.78, 7.658], [6.498, 5.952, 23.049], [9.99, 5.687, 20.883], [4.749, 7.066, 22.758], [6.44, 7.018, 19.16], [6.496, 4.579, 24.521], [4.794, 4.407, 20.481], [1.25, 3.288, 24.149], [10.139, 8.419, 20.499], [3.0, 4.579, 24.52], [6.569, 0.377, 20.8], [8.249, 8.539, 24.145], [1.368, 9.285, 16.5], [1.252, 9.794, 22.562], [10.214, 8.317, 17.615], [8.157, 4.188, 20.331], [8.538, 2.914, 18.655], [2.998, 5.952, 23.046], [2.998, 9.829, 24.521], [9.999, 0.706, 23.045], [9.999, 4.582, 24.522], [2.999, 2.138, 24.576], [6.499, 7.388, 24.574], [1.236, 9.679, 20.54], [1.25, 4.543, 22.565], [9.851, 6.919, 19.202], [1.199, 5.952, 18.972], [6.484, 8.396, 20.754], [6.522, 5.699, 20.878], [6.656, 2.455, 15.351], [8.247, 4.544, 22.566], [8.249, 3.288, 24.148], [4.809, 8.215, 18.979], [9.999, 2.14, 24.573], [2.998, 7.388, 24.571], [4.749, 1.817, 22.758], [9.999, 7.391, 24.573], [9.933, 3.176, 20.792], [2.531, 7.954, 17.514], [8.133, 8.168, 18.937], [8.247, 9.793, 22.561], [2.416, 0.414, 16.026], [9.948, 0.467, 20.923], [1.093, 2.96, 18.932], [2.92, 0.483, 20.948], [8.248, 7.068, 22.757], [2.954, 5.69, 20.912], [6.338, 3.254, 20.063], [2.824, 1.665, 19.056], [4.46, 0.487, 18.912], [1.531, 8.25, 14.952], [10.02, 1.79, 19.308], [6.498, 0.703, 23.048], [1.212, 0.336, 18.865], [3.176, 3.204, 20.305], [9.998, 9.832, 24.514], [1.25, 8.538, 24.145], [4.748, 9.79, 22.564], [1.25, 1.82, 22.758], [8.143, 9.568, 20.476], [1.216, 4.417, 20.406], [4.75, 4.541, 22.563], [6.5, 2.138, 24.574], [6.499, 9.829, 24.52], [4.749, 8.536, 24.147], [4.695, 5.649, 18.89], [8.248, 1.819, 22.757], [2.998, 0.703, 23.049], [3.111, 6.991, 19.14], [1.248, 7.068, 22.756], [4.78, 9.683, 20.411], [9.998, 5.954, 23.049], [4.75, 3.287, 24.147], [8.743, 0.079, 18.613], [8.484, 0.977, 14.232], [3.858, 6.821, 15.373], [2.999, 1.852, 12.409], [10.28, 7.169, 13.51], [6.452, 1.549, 17.884], [1.457, 5.602, 10.597], [8.266, 5.624, 18.875], [4.116, 2.068, 14.903], [8.493, 6.341, 11.735], [8.369, 7.082, 15.209], [6.451, 7.025, 17.052], [6.371, 8.0, 12.135], [10.052, 10.396, 16.333], [2.808, 8.452, 20.477], [7.831, 4.73, 16.276]]}, "structure_after_r2SCAN": {"cell_angstrom": [10.5, 10.5, 30.0], "elements": "O O Si O O O O O O Si Si Si Si O O Si O Si O O O Si Si O O Si O O Si O O O O Si O Si Si O O Si O O O O O O O O Si O O O Si O O O O Si Si Si Si O Si Si O O O O O Si O O Hf O O Hf O Hf Hf O O O Hf Hf O O Hf O Hf O Hf O O O Hf O Hf O O O O O Hf O O O O O O O O O O O O O O O O Hf O O Hf Hf O O O Hf O O Hf Hf O O O Hf O O Hf Hf O Hf Hf Hf O Ba Ba Ba Ba Ba Ba O O O O O Ba O O Ba", "tags": "1100100101001000111011101110101010011110011010010110010101100001001110102121212121212111222222121111122122221112111121111112112222112222122121221111111111111111", "positions_angstrom": [[-0.17, 2.716, 12.861], [2.708, 7.536, 11.926], [0.344, 5.976, 6.352], [9.718, 9.804, 5.54], [2.96, 2.013, 8.891], [4.152, 6.838, 8.038], [7.251, 0.693, 5.424], [6.582, 4.328, 11.082], [0.529, 8.757, 7.659], [2.274, 2.609, 15.846], [0.458, 9.596, 9.031], [3.5, 6.407, 6.611], [4.875, 3.676, 14.543], [6.832, 5.11, 6.902], [0.654, 3.058, 8.083], [5.507, 4.121, 6.77], [7.133, 10.261, 9.904], [0.065, 4.066, 13.941], [9.255, 4.064, 10.85], [6.113, 8.684, 8.044], [0.921, 2.513, 10.556], [4.047, 3.204, 9.387], [7.956, 5.131, 10.816], [4.323, 5.068, 6.155], [6.907, 1.907, 12.206], [8.541, 10.316, 10.789], [3.187, 4.408, 9.92], [5.189, 3.599, 8.278], [9.928, 2.657, 11.279], [5.562, 2.706, 5.898], [4.654, 5.201, 14.924], [8.28, 10.356, 7.628], [3.298, 10.143, 11.806], [6.818, 10.139, 8.311], [4.544, 0.043, 5.508], [8.277, 10.026, 17.271], [1.361, 2.011, 9.045], [0.71, 5.284, 13.123], [9.622, 9.406, 9.926], [5.759, 1.071, 6.061], [3.595, 9.379, 7.659], [4.302, 8.503, 10.042], [4.829, 2.419, 10.59], [9.48, 6.137, 7.281], [7.002, 9.875, 16.211], [8.721, 3.647, 7.632], [3.735, 7.748, 5.649], [2.705, 3.223, 17.273], [0.486, 8.895, 6.024], [9.166, 1.33, 10.824], [9.162, 4.307, 14.64], [1.92, 6.02, 6.829], [4.563, 8.34, 8.463], [5.111, 8.857, 14.535], [1.916, 9.595, 5.58], [7.926, 5.632, 9.26], [0.292, 7.362, 5.455], [2.938, 8.834, 11.012], [5.899, 2.987, 11.702], [8.717, 0.44, 6.156], [3.476, 9.358, 6.03], [0.119, 4.393, 5.873], [10.071, 3.192, 6.867], [6.288, 8.49, 15.572], [9.642, 1.796, 6.155], [0.574, 0.648, 8.655], [1.667, 8.982, 9.945], [8.319, 9.685, 12.229], [4.871, 3.468, 12.908], [8.234, 5.179, 7.769], [1.179, 3.439, 14.981], [5.866, 0.78, 7.658], [5.634, 6.587, 22.842], [9.147, 6.315, 20.699], [3.885, 7.701, 22.551], [5.623, 7.633, 18.889], [5.632, 5.214, 24.314], [3.946, 5.052, 20.277], [0.386, 3.924, 23.942], [9.243, 9.058, 20.328], [2.135, 5.215, 24.313], [5.703, 0.997, 20.6], [7.385, 9.174, 23.938], [0.643, 9.923, 16.321], [0.387, 10.429, 22.355], [9.5, 8.85, 17.446], [7.308, 4.821, 20.134], [7.705, 3.574, 18.432], [2.133, 6.587, 22.84], [2.134, 10.464, 24.314], [9.135, 1.341, 22.838], [9.134, 5.217, 24.315], [2.135, 2.774, 24.369], [5.635, 8.024, 24.367], [0.366, 10.303, 20.343], [0.386, 5.178, 22.358], [9.034, 7.537, 19.041], [0.341, 6.556, 18.765], [5.704, 9.004, 20.471], [5.664, 6.334, 20.667], [6.182, 3.05, 15.264], [7.383, 5.179, 22.359], [7.385, 3.923, 23.942], [3.976, 8.811, 18.76], [9.135, 2.775, 24.366], [2.134, 8.023, 24.364], [3.885, 2.452, 22.552], [9.135, 8.026, 24.366], [9.098, 3.814, 20.565], [1.776, 8.412, 17.109], [7.355, 8.884, 18.591], [7.383, 10.428, 22.354], [1.771, 1.088, 16.028], [9.092, 1.122, 20.718], [0.287, 3.578, 18.713], [2.059, 1.094, 20.756], [7.384, 7.703, 22.55], [2.119, 6.335, 20.68], [5.492, 3.889, 19.872], [1.998, 2.271, 18.93], [3.607, 1.047, 18.739], [0.725, 9.151, 14.618], [9.182, 2.429, 19.08], [5.634, 1.338, 22.841], [0.383, 0.962, 18.688], [2.319, 3.83, 20.171], [9.134, 10.467, 24.308], [0.386, 9.174, 23.938], [3.884, 10.425, 22.357], [0.386, 2.455, 22.551], [7.307, 10.226, 20.262], [0.394, 5.037, 20.2], [3.886, 5.176, 22.356], [5.635, 2.774, 24.368], [5.635, 10.465, 24.313], [3.885, 9.171, 23.94], [3.892, 6.257, 18.653], [7.384, 2.454, 22.55], [2.134, 1.338, 22.842], [2.29, 7.585, 18.816], [0.384, 7.704, 22.549], [3.941, 10.268, 20.2], [9.134, 6.589, 22.842], [3.886, 3.922, 23.94], [7.904, 0.721, 18.428], [8.116, 1.488, 14.273], [3.009, 7.35, 14.705], [2.741, 1.821, 12.525], [9.626, 7.586, 13.43], [5.586, 2.183, 17.719], [1.384, 5.792, 10.611], [7.435, 6.286, 18.699], [3.633, 2.621, 14.926], [8.104, 6.401, 11.743], [7.44, 7.66, 14.775], [5.733, 7.593, 16.824], [6.115, 8.283, 12.203], [9.315, 10.958, 16.338], [1.892, 9.068, 20.118], [7.257, 5.335, 16.05]]}, "run_times": ["melt and quench of 2 cells with the learned potential PET-MAD, 64 runs (160 atoms): 2,282 to 7,462 s each on 4 vCPUs (AMD EPYC, Intel Xeon).", "r²SCAN relaxation, 126 runs (160 atoms): 100 to 864 s each on 16 vCPUs (AMD EPYC, Intel Xeon).", "HSE06 single point, 4 runs (160 atoms): 441 to 710 s each on 16 vCPUs (AMD EPYC, Intel Xeon)."]}